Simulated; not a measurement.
{"formula": "KTl3Mn2Cl9", "space_group": "P-3m1", "property": "magnetic ordering temperature, exchange couplings and magnons", "method": {"name": "r²SCAN linear response, with a classical Monte Carlo", "program": "The DFT code and UppASD 6.0.2"}, "notes": ["These values belong to the calculated collinear order, which may well not be the real one, and another order would have others.", "The spins are turned slightly, with all the electrons free to relax, and the energy is mapped on E = −Σ J e·e over pairs of unit vectors, so a positive J favours parallel spins.", "The response leaves out the U with which the crystal was relaxed.", "The Curie–Weiss temperature is much rougher than an ordering temperature, and can have the wrong sign where couplings compete.", "A coupling's neighbours are the number of such pairs that an atom of its first site has, on average.", "The values leave out spin–orbit coupling.", "The remaining notes are on the crystal's structure and ground state.", "r²SCAN+U+rVV10 can choose the wrong magnetic order, or give one to a crystal that really has none."], "caution": "Some of these results are doubtful; see the notes after them.", "structure": {"cell": {"a": 6.98, "c": 10.045}, "sites": [["K", "1a", 0, 0, 0], ["Tl", "1b", 0, 0, 0.5], ["Tl", "2d", "1/3", "2/3", 0.2424], ["Mn", "2d", "1/3", "2/3", 0.655], ["Cl", "3f", 0.5, 0, 0.5], ["Cl", "6i", 0.1668, 0.8332, 0.7779]], "relaxed_in": "r²SCAN+U+rVV10 (U = 1.7 eV on Mn)", "starting_structure": "a calculated one from the Alexandria database"}, "values": {"curie_temperature_K": 188, "mean_field_temperature_K": 420, "curie_weiss_temperature_K": 420, "model_keeps_the_order": true, "magnon_bandwidth_meV": 78, "spin_wave_stiffness_meV_Å2": 60, "exchange_stiffness_pJ_per_m": 0.51, "mean_spins_with_what_they_induce_μB": {"Mn": 4.5}, "chief_couplings": [{"pair": "Mn–Mn", "distance_Å": 5.09, "neighbours": 3, "J_meV": 30.1}, {"pair": "Mn–Mn", "distance_Å": 6.98, "neighbours": 6, "J_meV": 3.4}, {"pair": "Mn–Mn", "distance_Å": 10.63, "neighbours": 3, "J_meV": 0.07}, {"pair": "Mn–Mn", "distance_Å": 11.11, "neighbours": 6, "J_meV": -0.45}]}, "ground_state": {"method": "r²SCAN+U+rVV10", "program": "dft", "energy_above_hull_meV_per_atom": 79, "magnetic_order": "ferromagnetic", "kind_of_order_is_decided_in_this_method": false}, "notes_on_the_results": {"notes": ["An oxide or a halide without a gap is often a false metal, whose couplings can be far from the real crystal's.", "In this calculation it is a metal.", "All of one atom's couplings add up to: Mn +109 meV. The model fades them out between 12 and 24 Å, and each sum is of the faded ones, though the chief couplings are given whole.", "In the model this order is stable against every small turn, so no spiral, canting or other order lies lower.", "In one direction its order has next to no stiffness, since its layers or chains are hardly coupled or since couplings cancel, and a lone layer or chain of such spins never quite orders. So the Monte Carlo's figure is only an estimate: the temperature at which the order spreads across the finite sample that was simulated, or across one of its layers. Whether and where the real crystal orders would depend on its anisotropy and on quantum fluctuations, which are left out.", "The magnons are from linear spin-wave theory without anisotropy. Their stiffness is the geometric mean of three principal values that run from 3.5 to 250 meV Å². The higher magnons would be broadened by the electrons' spin flips.", "The response is on a k-mesh of 240 points, with a smearing of 0.1 eV.", "A metal's distant couplings converge slowly. In our test on 142 metals of up to 16 atoms, by the force theorem, a k-mesh 1.5 times as fine, with the couplings faded out by 36 Å, changed the mean-field temperature by a median 1%. It changed those stiffnesses and magnon speeds that we would give as values by a median 3%, and one in ten by over 14%, and it reversed the order's stability against small turns in 9 of the metals.", "The remaining notes are on the crystal's structure and ground state.", "The magnetic order is undecided, since the lowest states are too close to rank with confidence.", "The ground state's Fermi level lies about 0.2 eV below a gap of about 2.9 eV, with 1 hole between them for every 15 atoms.", "The crystal comes out as a metal with its U, which suits insulators: a U favours moments, and an order of charges or orbitals that would open a gap can be missed."]}, "run_times": {"this_property": ["r²SCAN single point (15 atoms, 36 k-points, spin-polarised, light settings): 22 s on 4 vCPUs (Intel Xeon).", "r²SCAN single point with exchange couplings (15 atoms, 240 k-points, spin-polarised): 7.2 min on 4 vCPUs (Intel Xeon).", "UppASD, classical Heisenberg Monte Carlo temperature scan with the model's ground state and spin waves (2 spins and 271 couplings per cell, supercells of some thousands of spins): 4.8 min on 2 vCPUs (Intel Xeon).", "Together these used 40 vCPU-minutes."]}}